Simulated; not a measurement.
{"formula": "EuI2", "space_group": "P2_1/c", "property": "Mössbauer parameters", "of": {"nucleus": "151Eu"}, "method": {"name": "r²SCAN+rVV10", "program": "dft", "known_error": "In our tests its isomer shifts missed 26 measured ones by 1.3 mm/s on average, of a range of 14."}, "notes": ["The parameters are for atoms at rest. Velocities are for the γ ray of 21.54 keV. The coupling is eQVzz, for the ground level's tabulated quadrupole moment Q of +903 mb (Stone, IAEA, INDC(NDS)-0833, 2021).", "The isomer shift is against EuF₃, from the density at the nucleus by a straight line that is fitted to the measured shifts of 26 sites. It spreads the shifts of Eu(II) about half as widely again as they are measured. For Eu(III) it has held only in oxides and a fluoride. Beside Cl and Br, r²SCAN left that ion partly divalent, and its shift 4 mm/s too low. We haven't compared this nucleus's calculated couplings with measured ones.", "Spin–orbit coupling is left out, which can move the gradients at and beside Eu and I. In our tests it moved some heavy elements' by next to nothing, and Bi's in Bi₂Se₃ by over half.", "The gradients are those of the magnetic state, whose order, uneven filling of the orbitals or slight distortion can give a site a gradient or an asymmetry that the structure's symmetry forbids.", "The line was fitted to shifts from −13.6 to +0.8 mm/s, so one outside that range may be further off.", "The remaining notes are on the crystal's structure and ground state.", "r²SCAN can make the volume of a compound of divalent Eu 5% too small.", "r²SCAN puts europium's filled 4f states too high, so the real gap may be much wider than r²SCAN's.", "With spin–orbit coupling a gap in r²SCAN+rVV10 is usually too narrow, so it needn't be nearer the real one than the gap without.", "r²SCAN+rVV10 can choose the wrong magnetic order, or give one to a crystal that really has none."], "values": {"sites": {"Eu": {"isomer_shift_mm_per_s": -14.0, "quadrupole_coupling_mm_per_s": -4.52, "Vzz_1e21_V_per_m2": -3.6, "asymmetry": 0.35, "Vzz_axis": "at 42° to its shortest bond (to I)"}}}, "structure": {"cell": {"a": 7.501, "b": 8.219, "c": 7.823, "beta": 97.83}, "sites": [["Eu", "4e", 0.2106, 0.055, 0.3079], ["I", "4e", 0.0816, 0.7266, 0.5033], ["I", "4e", 0.4008, 0.1072, 0.7172]], "relaxed_in": "r²SCAN+rVV10", "starting_structure": "a measured one from the Crystallography Open Database"}, "ground_state": {"method": "r²SCAN+rVV10", "program": "dft", "energy_above_hull_meV_per_atom": 0, "magnetic_order": "ferromagnetic"}, "notes_on_the_results": {"notes": ["No hyperfine field is given, since in our tests at Eu and Gd its contact part was 3 to 8 times the whole measured field."]}, "run_times": {"this_property": ["r²SCAN+rVV10 single point with electric field gradients (12 atoms, 128 k-points, spin-polarised): 90 s on 16 vCPUs (AMD EPYC)."]}}